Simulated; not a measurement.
{"formula": "KNaMnO2", "space_group": "Cccm", "property": "infrared spectrum", "method": {"name": "r²SCAN+U (U = 1.7 eV on Mn), from the harmonic vibrations at Γ and the Born charges, with those charges from Berry phases, and with the electronic permittivity in HSE06", "program": "dft", "known_error": "In our tests of r²SCAN on 200 measured infrared and Raman lines of 41 crystals, half of the frequencies were within 1.6% and nine in ten within 7%, soft ones worst, but no intensity was compared with a measurement; none of those tests was on a magnet."}, "notes": ["In our tests HSE06's electronic permittivity was 5% below the measured one in MnO, and 7 to 25% below PBEsol+U's in four oxides.", "By symmetry, the optical modes are 6Ag + 9B1g + 6B2g + 6B3g, seen in Raman spectra alone; 7B1u + 9B2u + 9B3u, seen in infrared spectra alone; and 5Au, seen in neither.", "Only a few kinds of bond are examined in naming a mode's motion, so it may also stretch others.", "The lines are at their harmonic, transverse frequencies. Stability away from Γ wasn't calculated. Intensities are areas, averaged over directions and for a mole of the formula as it's written. A relative one has the largest as 100, and is null where symmetry forbids the line. Brackets give the direction of the field that is absorbed. Only the main shares of the kinetic energy are given.", "The remaining notes are on the crystal's structure and ground state.", "In our tests on oxides of divalent Mn or Ni, the gap in r²SCAN with a U was mostly too narrow, by up to 1.8 eV.", "r²SCAN+U can choose the wrong magnetic order, or give one to a crystal that really has none."], "structure": {"cell": {"a": 9.294, "b": 9.605, "c": 6.939}, "sites": [["K", "4a", 0, 0, 0.25], ["K", "4e", 0.25, 0.25, 0], ["Na", "8g", 0.3512, 0, 0.25], ["Mn", "8l", 0.1076, 0.7323, 0], ["O", "8h", 0, 0.3019, 0.25], ["O", "8l", 0.2216, 0.9152, 0]], "relaxed_in": "r²SCAN+U (U = 1.7 eV on Mn)", "starting_structure": "a calculated one from the Materials Project"}, "values": {"infrared_active_lines": 25, "strongest_line_cm-1": 507, "its_intensity_km_per_mol": 413, "total_intensity_km_per_mol": 1884, "highest_polar_longitudinal_frequency_cm-1": 607, "lines": [{"frequency_cm-1": 45, "symmetry": "B2u (∥ b)", "relative_intensity": 7, "raman_active": false, "kinetic_energy": "K 71%"}, {"frequency_cm-1": 66, "symmetry": "B1u (∥ c)", "relative_intensity": 11, "raman_active": false, "kinetic_energy": "K 70%"}, {"frequency_cm-1": 69, "symmetry": "B3u (∥ a)", "relative_intensity": 1, "raman_active": false, "kinetic_energy": "K 86%"}, {"frequency_cm-1": 79, "symmetry": "Au", "relative_intensity": null, "raman_active": false, "kinetic_energy": "K 95%"}, {"frequency_cm-1": 84, "symmetry": "B3g", "relative_intensity": null, "raman_active": true, "kinetic_energy": "O 44%, Mn 23%, Na 22%"}, {"frequency_cm-1": 98, "symmetry": "B2u (∥ b)", "relative_intensity": 0, "raman_active": false, "kinetic_energy": "K 82%"}, {"frequency_cm-1": 103, "symmetry": "B2g", "relative_intensity": null, "raman_active": true, "kinetic_energy": "Na 62%, O 30%"}, {"frequency_cm-1": 107, "symmetry": "B3g", "relative_intensity": null, "raman_active": true, "kinetic_energy": "K 51%, Mn 31%"}, {"frequency_cm-1": 115, "symmetry": "B3u (∥ a)", "relative_intensity": 4, "raman_active": false, "kinetic_energy": "K 71%"}, {"frequency_cm-1": 118, "symmetry": "B1u (∥ c)", "relative_intensity": 5, "raman_active": false, "kinetic_energy": "K 79%"}, {"frequency_cm-1": 131, "symmetry": "B1u (∥ c)", "relative_intensity": 0, "raman_active": false, "kinetic_energy": "O 48%, Na 33%, K 18%"}, {"frequency_cm-1": 132, "symmetry": "B2g", "relative_intensity": null, "raman_active": true, "kinetic_energy": "K 78%"}, {"frequency_cm-1": 135, "symmetry": "B2u (∥ b)", "relative_intensity": 4, "raman_active": false, "kinetic_energy": "K 46%, Mn 39%"}, {"frequency_cm-1": 141, "symmetry": "B1g", "relative_intensity": null, "raman_active": true, "kinetic_energy": "K 52%, Mn 43%"}, {"frequency_cm-1": 142, "symmetry": "B3u (∥ a)", "relative_intensity": 6, "raman_active": false, "kinetic_energy": "K 56%, Mn 34%"}, {"frequency_cm-1": 144, "symmetry": "Ag", "relative_intensity": null, "raman_active": true, "kinetic_energy": "Mn 61%, O 26%"}, {"frequency_cm-1": 157, "symmetry": "B3u (∥ a)", "relative_intensity": 7, "raman_active": false, "kinetic_energy": "Mn 56%, K 20%, O 20%"}, {"frequency_cm-1": 166, "symmetry": "B3g", "relative_intensity": null, "raman_active": true, "kinetic_energy": "K 37%, Na 25%, Mn 22%"}, {"frequency_cm-1": 174, "symmetry": "B1g", "relative_intensity": null, "raman_active": true, "kinetic_energy": "Mn 42%, O 25%, Na 17%"}, {"frequency_cm-1": 181, "symmetry": "B2g", "relative_intensity": null, "raman_active": true, "kinetic_energy": "Na 33%, O 30%, Mn 22%"}, {"frequency_cm-1": 192, "symmetry": "B1g", "relative_intensity": null, "raman_active": true, "kinetic_energy": "Mn 61%, K 30%"}, {"frequency_cm-1": 193, "symmetry": "B3u (∥ a)", "relative_intensity": 5, "raman_active": false, "kinetic_energy": "K 34%, Na 27%, Mn 20%"}, {"frequency_cm-1": 195, "symmetry": "B2u (∥ b)", "relative_intensity": 6, "raman_active": false, "kinetic_energy": "K 50%, Mn 39%"}, {"frequency_cm-1": 196, "symmetry": "B1u (∥ c)", "relative_intensity": 3, "raman_active": false, "kinetic_energy": "O 43%, Na 41%"}, {"frequency_cm-1": 209, "symmetry": "B1g", "relative_intensity": null, "raman_active": true, "kinetic_energy": "Na 77%, O 19%"}, {"frequency_cm-1": 216, "symmetry": "B2u (∥ b)", "relative_intensity": 0, "raman_active": false, "kinetic_energy": "Na 66%, K 22%"}, {"frequency_cm-1": 222, "symmetry": "B3g", "relative_intensity": null, "raman_active": true, "kinetic_energy": "O 51%, Na 36%"}, {"frequency_cm-1": 222, "symmetry": "Ag", "relative_intensity": null, "raman_active": true, "kinetic_energy": "Mn 75%, Na 18%"}, {"frequency_cm-1": 225, "symmetry": "Au", "relative_intensity": null, "raman_active": false, "kinetic_energy": "Mn 66%, O 32%"}, {"frequency_cm-1": 230, "symmetry": "Au", "relative_intensity": null, "raman_active": false, "kinetic_energy": "Na 79%, O 17%"}, {"frequency_cm-1": 242, "symmetry": "B3u (∥ a)", "relative_intensity": 14, "raman_active": false, "kinetic_energy": "O 64%, Na 31%"}, {"frequency_cm-1": 252, "symmetry": "B1u (∥ c)", "relative_intensity": 5, "raman_active": false, "kinetic_energy": "Na 50%, O 26%, Mn 20%"}, {"frequency_cm-1": 254, "symmetry": "B1g", "relative_intensity": null, "raman_active": true, "kinetic_energy": "O 57%, Mn 27%"}, {"frequency_cm-1": 257, "symmetry": "B2g", "relative_intensity": null, "raman_active": true, "kinetic_energy": "O 60%, Na 38%"}, {"frequency_cm-1": 262, "symmetry": "Ag", "relative_intensity": null, "raman_active": true, "kinetic_energy": "Na 45%, Mn 42%"}, {"frequency_cm-1": 270, "symmetry": "B2u (∥ b)", "relative_intensity": 8, "raman_active": false, "kinetic_energy": "O 74%"}, {"frequency_cm-1": 275, "symmetry": "B2g", "relative_intensity": null, "raman_active": true, "kinetic_energy": "Mn 64%, O 28%"}, {"frequency_cm-1": 280, "symmetry": "B1g", "relative_intensity": null, "raman_active": true, "kinetic_energy": "Na 56%, O 42%"}, {"frequency_cm-1": 291, "symmetry": "Ag", "relative_intensity": null, "raman_active": true, "kinetic_energy": "O 74%, Na 15%"}, {"frequency_cm-1": 301, "symmetry": "Au", "relative_intensity": null, "raman_active": false, "kinetic_energy": "O 74%, Mn 17%"}, {"frequency_cm-1": 315, "symmetry": "B2u (∥ b)", "relative_intensity": 37, "raman_active": false, "kinetic_energy": "Na 76%, O 20%"}, {"frequency_cm-1": 318, "symmetry": "B3g", "relative_intensity": null, "raman_active": true, "kinetic_energy": "O 92%"}, {"frequency_cm-1": 341, "symmetry": "B1u (∥ c)", "relative_intensity": 52, "raman_active": false, "kinetic_energy": "O 51%, Na 48%"}, {"frequency_cm-1": 341, "symmetry": "B3u (∥ a)", "relative_intensity": 72, "raman_active": false, "kinetic_energy": "O 74%, Mn 20%", "motion": "stretches Mn–O"}, {"frequency_cm-1": 346, "symmetry": "B1g", "relative_intensity": null, "raman_active": true, "kinetic_energy": "O 68%, Na 23%", "motion": "stretches Mn–O"}, {"frequency_cm-1": 346, "symmetry": "B2g", "relative_intensity": null, "raman_active": true, "kinetic_energy": "Na 51%, O 48%"}, {"frequency_cm-1": 355, "symmetry": "B2u (∥ b)", "relative_intensity": 38, "raman_active": false, "kinetic_energy": "O 64%, Mn 27%", "motion": "stretches Mn–O"}, {"frequency_cm-1": 361, "symmetry": "Au", "relative_intensity": null, "raman_active": false, "kinetic_energy": "O 75%"}, {"frequency_cm-1": 379, "symmetry": "Ag", "relative_intensity": null, "raman_active": true, "kinetic_energy": "O 87%", "motion": "stretches Mn–O"}, {"frequency_cm-1": 434, "symmetry": "B3u (∥ a)", "relative_intensity": 27, "raman_active": false, "kinetic_energy": "O 80%, Mn 18%", "motion": "stretches Mn–O"}, {"frequency_cm-1": 436, "symmetry": "B1g", "relative_intensity": null, "raman_active": true, "kinetic_energy": "O 84%", "motion": "stretches Mn–O"}, {"frequency_cm-1": 442, "symmetry": "B2u (∥ b)", "relative_intensity": 27, "raman_active": false, "kinetic_energy": "O 86%", "motion": "stretches Mn–O"}, {"frequency_cm-1": 449, "symmetry": "Ag", "relative_intensity": null, "raman_active": true, "kinetic_energy": "O 93%", "motion": "stretches Mn–O"}, {"frequency_cm-1": 505, "symmetry": "B3g", "relative_intensity": null, "raman_active": true, "kinetic_energy": "O 88%", "motion": "stretches Mn–O"}, {"frequency_cm-1": 507, "symmetry": "B1u (∥ c)", "relative_intensity": 100, "raman_active": false, "kinetic_energy": "O 87%", "motion": "stretches Mn–O"}, {"frequency_cm-1": 578, "symmetry": "B3u (∥ a)", "relative_intensity": 17, "raman_active": false, "kinetic_energy": "O 99%", "motion": "stretches Mn–O"}, {"frequency_cm-1": 606, "symmetry": "B1g", "relative_intensity": null, "raman_active": true, "kinetic_energy": "O 96%", "motion": "stretches Mn–O"}]}, "ground_state": {"method": "r²SCAN+U", "program": "dft", "energy_above_hull_meV_per_atom": 0, "magnetic_order": "antiferromagnetic"}, "notes_on_the_results": {"notes": ["The Born charges, as means over directions and each element's atoms, are 1.14 for K, 0.96 for Na, 1.75 for Mn and −1.93 for O. A line's dipole needn't follow from the mean Born charges, since their principal values run from 1.36 to 2.04 for Mn and from −3.10 to −1.39 for O."]}, "run_times": {"this_property": ["r²SCAN+U finite-difference Γ-point phonons with their ground state (20 atoms, 48 k-points, spin-polarised): 4.7 min on 16 vCPUs (AMD EPYC).", "r²SCAN+U single point with Berry-phase polarisation, 20 runs (20 atoms, 5×5×5 k-mesh, spin-polarised): 18 to 56 s each on 16 vCPUs, summing to 10 min.", "HSE06 single point (20 atoms, 3×3×3 k-mesh, spin-polarised): 44 s on 16 vCPUs (AMD EPYC).", "HSE06 DFPT permittivity and Born charges with their ground state (20 atoms, 3×3×3 k-mesh, further k-points of its own for the field's response, spin-polarised): 5.0 min on 32 vCPUs (AMD EPYC).", "Together these used 6.8 vCPU-hours."]}}